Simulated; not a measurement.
{"property": "hyperfine couplings of a paramagnetic defect, as ESR and ENDOR would see them", "host": "4H-SiC", "formula": "SiC", "defect": "B on a site of C next to an interstitial F", "symbol": "B_C–F_i", "charge": -1, "spin_S": "1/2", "lies_on": "the quasi-cubic site of C", "method": "Every coupling is calculated by DFT, and not measured, in the plane-wave PAW program VASP 6.6.1 (a patched build), with the tensors as in Szász, Hornos, Marsman and Gali (Phys. Rev. B 88, 075202). Each is under its method's name: the screened hybrid HSE06; DD-PBE0, an unscreened hybrid with a share of 1/ε∞ = 0.151 of exact exchange (with ε∞ from r²SCAN in our DFT code); the meta-GGA r²SCAN; or the GGA PBEsol. With less exact exchange a trapped carrier tends to spread further. The cell has 160 sites, on r²SCAN's lattice from our DFT code, with the Γ point alone, a cutoff of 400 eV and the PAW files B, C, F and Si_GW. The starting structure and the spin came from an earlier search over sites, shapes and spins, in r²SCAN and HSE06 in our DFT code. HSE06 relaxed it at that spin, aiming at forces under 0.05 eV/Å. Each method was then made self-consistent at that one structure and spin, from HSE06's orbitals. To show the one k-point's error, which is probably smaller in the hybrids, PBEsol was also run on a 2×2×2 Monkhorst–Pack mesh. The contact term includes VASP's perturbative term for the core's polarisation at B, C and F, which VASP finds with a GGA's potential in every method. It leaves out the frozen core's polarisation at Si. The calculation is scalar-relativistic, with no spin–orbit coupling, and so has no g shift and no orbital term. It has no vibrations either. Nuclear spins, moments and abundances are from EasySpin's table, after Stone (IAEA INDC(NDS)-0658 and 0650).", "lab_check": "For nuclei other than transition-metal guests' own, the method passed its check against 73 measured couplings of 45 centres: HSE06's median error in a coupling's size was 7%, with 65 within 30%. DD-PBE0's was 7%, r²SCAN's 10% and PBEsol's 19%. HSE06's median error in 16 measured quadrupole couplings' sizes was 8%, and 58 of 71 centres had the point group of their source's model. Signs weren't checked, and many of the measured values were read from abstracts or from others' tables. Another 8 measured centres have no finished calculation.", "known_error": "In tests in HSE06 on a few centres, the largest coupling of the atom with the most spin changed by up to 7% in a cell twice as large (5 centres, in SiC, AlN, Si₃N₄ and HfO₂), by up to 3% with a higher cutoff and finer grids (9 centres), and by under 1% when relaxed further (10). In the first two of those tests, weaker couplings changed by up to 11% and 6%. All of those were at the Γ point. For five more centres in smaller cells of InGaZnO₄, In₂O₃ and ZnO, three of them at a mean-value point, the higher cutoff and finer grids changed none by over 4%. In narrower gaps the spin reaches further, and the errors are larger: for Se⁺ in Si, in PBEsol, 512 sites on a mesh changed the nearest Si's coupling by about 20%, and a weaker one by over a factor of two. Each PAW file was tested on a few small radicals or free ions, against all-electron X2C in PySCF in the same functional, with the coupling's operator by our own code. Each isotope below has VASP's error in a for the worst test with s-like spin, and for the worst with pure p or d spin, whose a comes from polarisation alone, where there was such a test. Those errors are percentages of the all-electron HSE06 value, and a positive one lies on the side away from zero. With p or d spin, much of r²SCAN's and PBEsol's difference from HSE06 in a is this error in the core's treatment, so b and the atoms' spins compare the functionals more fairly. The field gradients weren't tested in that way. Quadrupole couplings of B, Zn, Ga, Ge and In may be somewhat off. Searching 61 defects again, with three times the random moves, found a lower state at 7 of their 183 stable charges (4%).", "definitions": "Couplings are for H = S·A·I, with the state's whole spin S, and include the sign of the isotope's magnetic moment. The isotropic part a is the contact term. The axial part b is half of the dipolar principal value of largest size, so an axial tensor has a + 2b along its axis and a − b across it. At g = 2, 28.0 MHz splits a line by 1 mT. Vzz is the electric field gradient's principal value of largest size, and η is |Vxx − Vyy|/|Vzz|. In the methods other than HSE06, b and Vzz are from the principal values whose axes lie nearest to HSE06's. An atom's spin is the net spin, in electrons, of all the space that is nearer to it than to any other atom, so a vacancy's is shared among its neighbours. The parts by angular momentum are those within its PAW sphere, which misses much of a diffuse orbital and can take in some of a neighbour's. Places are in Å from the defect's middle. They and the axes are in the Cartesian frame of the primitive cell below. A small v is a vacancy.", "notes": ["In the search this charge was never the lowest, at any Fermi level in the gap, so it would be seen only out of equilibrium, as after light or irradiation."], "structure_in_HSE06": {"in_words": "One B lies on a 4-fold site of C, with 4 Si at 1.91 to 2.03 Å and 1 F at 2.14 Å. One F lies between the sites, with 3 Si at 1.88 to 1.93 Å, 1 B at 2.14 Å and 5 C at 2.28 to 2.35 Å. Those two atoms are 2.14 Å apart.", "atoms_as_element_x_y_z_spin": ["B -0.01 0.87 -0.62 0.41", "F 0.01 -0.87 0.62 0.11", "Si 1.63 -0.11 0.07 0.06", "Si -1.63 -0.10 0.07 0.06", "Si 0.01 2.63 0.14 0.06", "Si 0.00 0.75 -2.53 0.05", "Si 0.00 -2.71 0.06 0.00", "C 1.62 -0.06 2.01 0.01", "C -1.62 -0.06 2.01 0.01", "C 1.63 -1.92 -0.62 0.01", "C -1.63 -1.92 -0.62 0.01", "C 0.00 -2.79 1.99 0.01", "Si 0.00 0.80 2.58 0.00"]}, "spin_on_all_atoms_by_element": {"HSE06": {"B": 0.41, "C": 0.22, "F": 0.11, "Si": 0.26}, "DD-PBE0": {"B": 0.4, "C": 0.23, "F": 0.1, "Si": 0.26}, "r²SCAN": {"B": 0.41, "C": 0.24, "F": 0.1, "Si": 0.25}, "PBEsol": {"B": 0.37, "C": 0.27, "F": 0.1, "Si": 0.26}, "PBEsol on the mesh": {"B": 0.38, "C": 0.25, "F": 0.1, "Si": 0.27}}, "isotopes": {"¹⁹F": {"I": "1/2", "γ/2π_MHz/T": 40.078, "natural_abundance_percent": 100.0, "tests_on_radicals": {"with s-like spin": {"all_electron_a_in_HSE06_MHz": 999, "VASP's_error_percent": {"HSE06": -1, "r²SCAN": 7, "PBEsol": 0}}, "with pure p spin": {"all_electron_a_in_HSE06_MHz": 153, "VASP's_error_percent": {"HSE06": 32, "r²SCAN": 205, "PBEsol": 59}}, "VASP's_error_in_b_in_HSE06_percent": 1}}, "¹¹B": {"I": "3/2", "γ/2π_MHz/T": 13.663, "Q_barn": 0.04059, "natural_abundance_percent": 80.1, "tests_on_radicals": {"with s-like spin": {"all_electron_a_in_HSE06_MHz": 375, "VASP's_error_percent": {"HSE06": 1, "r²SCAN": 2, "PBEsol": 4}}, "with pure p spin": {"all_electron_a_in_HSE06_MHz": -22.0, "VASP's_error_percent": {"HSE06": 99, "r²SCAN": -81, "PBEsol": 5}}, "VASP's_error_in_b_in_HSE06_percent": 2}}, "²⁹Si": {"I": "1/2", "γ/2π_MHz/T": -8.465, "natural_abundance_percent": 4.6832, "tests_on_radicals": {"with s-like spin": {"all_electron_a_in_HSE06_MHz": -416, "VASP's_error_percent": {"HSE06": 1, "r²SCAN": -5, "PBEsol": 2}}, "with pure p spin": {"all_electron_a_in_HSE06_MHz": -145, "VASP's_error_percent": {"HSE06": 3, "r²SCAN": -15, "PBEsol": 8}}, "VASP's_error_in_b_in_HSE06_percent": -1}}, "¹³C": {"I": "1/2", "γ/2π_MHz/T": 10.708, "natural_abundance_percent": 1.07, "tests_on_radicals": {"with s-like spin": {"all_electron_a_in_HSE06_MHz": 288, "VASP's_error_percent": {"HSE06": 1, "r²SCAN": 9, "PBEsol": 5}}, "with pure p spin": {"all_electron_a_in_HSE06_MHz": 83.2, "VASP's_error_percent": {"HSE06": 5, "r²SCAN": 40, "PBEsol": 19}}, "VASP's_error_in_b_in_HSE06_percent": 3}}}, "about_the_shells": "No symmetry was imposed on the runs. The approximate point group has those of the crystal's operations that keep the nearby atoms within 0.07 Å (0.2 Å in a flexible network, if its bonds match), and the main spins and their couplings within 15%, in HSE06 or on a mesh if one was run. Spins and tensors are averaged over it, since the supercell and its k-point often have less symmetry than the defect. Where they split like nuclei by more than that, the group found is too low. A shell is the nuclei of one element that lie about as far from the defect's middle and whose principal values match within about 5% of the largest, by symmetry or by chance. Its values are their mean, and its place, neighbours and axis are those of one of them. Only the defect's own atoms, those with the most spin and the most strongly coupled are given, and none that lies nearly as close to the defect's image in the next cell. The values are for one frozen structure, whose spin can be gathered on fewer atoms than ESR finds. A real centre that hops or tunnels between like distortions shows their average, and one on another of the host's sites may differ.", "approximate_point_group": "Cs", "shells": [{"nucleus": "¹⁹F", "count": 1, "role": "the defect's own", "place_Å": "0.01 -0.87 0.62", "from_the_nearest_atom_with_the_most_spin_Å": 2.14, "neighbours": "3 Si at 1.88 to 1.93 Å and 1 B at 2.14 Å", "spin_on_each_atom": {"HSE06": 0.106, "DD-PBE0": 0.105, "r²SCAN": 0.105, "PBEsol": 0.101, "PBEsol on the mesh": 0.104}, "spin_in_its_sphere_in_HSE06": {"s": 0.004, "p": 0.092}, "isotropic_a_MHz": {"HSE06": 407, "DD-PBE0": 359, "r²SCAN": 435, "PBEsol": 271, "PBEsol on the mesh": 302}, "core's_part_of_a_in_HSE06_MHz": -146, "axial_b_MHz": {"HSE06": 208, "DD-PBE0": 206, "r²SCAN": 203, "PBEsol": 193, "PBEsol on the mesh": 198}, "principal_values_in_HSE06_MHz": [824, 203, 195], "axis_of_b_in_HSE06": "0.00 0.80 -0.60"}, {"nucleus": "¹¹B", "count": 1, "role": "the defect's own and the one with the most spin in HSE06", "place_Å": "-0.01 0.87 -0.62", "neighbours": "4 Si at 1.91 to 2.03 Å and 1 F at 2.14 Å", "spin_on_each_atom": {"HSE06": 0.413, "DD-PBE0": 0.401, "r²SCAN": 0.411, "PBEsol": 0.369, "PBEsol on the mesh": 0.378}, "spin_in_its_sphere_in_HSE06": {"s": 0.016, "p": 0.245}, "isotropic_a_MHz": {"HSE06": 28.2, "DD-PBE0": 27.6, "r²SCAN": 60.6, "PBEsol": 27.4, "PBEsol on the mesh": 29.1}, "core's_part_of_a_in_HSE06_MHz": -39.8, "axial_b_MHz": {"HSE06": 30.1, "DD-PBE0": 29.2, "r²SCAN": 30.7, "PBEsol": 26.0, "PBEsol on the mesh": 26.5}, "principal_values_in_HSE06_MHz": [88.4, -2.77, -1.1], "axis_of_b_in_HSE06": "0.00 0.84 -0.55", "quadrupole_coupling_eQVzz/h_MHz": {"HSE06": 2.09, "DD-PBE0": 2.02, "r²SCAN": 1.98, "PBEsol": 1.84, "PBEsol on the mesh": 1.9}, "η_in_HSE06": 0.31}, {"nucleus": "²⁹Si", "count": 2, "place_Å": "1.63 -0.11 0.07", "from_the_nearest_atom_with_the_most_spin_Å": 2.03, "neighbours": "1 F at 1.88 Å, 3 C at 1.88 to 1.94 Å and 1 B at 2.03 Å", "spin_on_each_atom": {"HSE06": 0.061, "DD-PBE0": 0.058, "r²SCAN": 0.057, "PBEsol": 0.052, "PBEsol on the mesh": 0.054}, "spin_in_its_sphere_in_HSE06": {"s": 0.007, "p": 0.034, "d": 0.006}, "isotropic_a_MHz": {"HSE06": -64.0, "DD-PBE0": -58.0, "r²SCAN": -61.5, "PBEsol": -48.6, "PBEsol on the mesh": -52.7}, "axial_b_MHz": {"HSE06": -12.7, "DD-PBE0": -12.1, "r²SCAN": -11.8, "PBEsol": -10.5, "PBEsol on the mesh": -10.8}, "principal_values_in_HSE06_MHz": [-89.5, -51.3, -51.2], "axis_of_b_in_HSE06": "0.77 -0.53 0.35"}, {"nucleus": "²⁹Si", "count": 1, "place_Å": "0.01 2.63 0.14", "from_the_nearest_atom_with_the_most_spin_Å": 1.91, "neighbours": "3 C at 1.88 to 1.90 Å and 1 B at 1.91 Å", "spin_on_each_atom": {"HSE06": 0.056, "DD-PBE0": 0.056, "r²SCAN": 0.051, "PBEsol": 0.054, "PBEsol on the mesh": 0.053}, "spin_in_its_sphere_in_HSE06": {"s": 0.004, "p": 0.025, "d": 0.012}, "isotropic_a_MHz": {"HSE06": -30.8, "DD-PBE0": -28.1, "r²SCAN": -24.4, "PBEsol": -26.7, "PBEsol on the mesh": -28.0}, "axial_b_MHz": {"HSE06": -10.7, "DD-PBE0": -10.2, "r²SCAN": -9.86, "PBEsol": -9.01, "PBEsol on the mesh": -8.67}, "principal_values_in_HSE06_MHz": [-52.1, -20.5, -19.8], "axis_of_b_in_HSE06": "0.00 0.85 0.53"}, {"nucleus": "²⁹Si", "count": 1, "place_Å": "0.00 0.75 -2.53", "from_the_nearest_atom_with_the_most_spin_Å": 1.91, "neighbours": "3 C at 1.87 to 1.90 Å and 1 B at 1.91 Å", "spin_on_each_atom": {"HSE06": 0.046, "DD-PBE0": 0.045, "r²SCAN": 0.041, "PBEsol": 0.043, "PBEsol on the mesh": 0.046}, "spin_in_its_sphere_in_HSE06": {"s": 0.003, "p": 0.017, "d": 0.011}, "isotropic_a_MHz": {"HSE06": -19.7, "DD-PBE0": -17.4, "r²SCAN": -13.1, "PBEsol": -15.7, "PBEsol on the mesh": -20.7}, "axial_b_MHz": {"HSE06": -8.23, "DD-PBE0": -7.72, "r²SCAN": -7.45, "PBEsol": -6.53, "PBEsol on the mesh": -7.16}, "principal_values_in_HSE06_MHz": [-36.2, -11.8, -11.2], "axis_of_b_in_HSE06": "0.00 0.24 0.97"}, {"nucleus": "¹³C", "count": 2, "place_Å": "-1.55 3.47 -0.55", "from_the_nearest_atom_with_the_most_spin_Å": 3.02, "neighbours": "4 Si at 1.87 to 1.89 Å", "spin_on_each_atom": {"HSE06": 0.03, "DD-PBE0": 0.031, "r²SCAN": 0.032, "PBEsol": 0.033, "PBEsol on the mesh": 0.03}, "spin_in_its_sphere_in_HSE06": {"s": 0.002, "p": 0.016}, "isotropic_a_MHz": {"HSE06": 11.8, "DD-PBE0": 11.1, "r²SCAN": 14.0, "PBEsol": 9.92, "PBEsol on the mesh": 11.1}, "core's_part_of_a_in_HSE06_MHz": -3.22, "axial_b_MHz": {"HSE06": 3.41, "DD-PBE0": 3.48, "r²SCAN": 3.65, "PBEsol": 3.57, "PBEsol on the mesh": 3.19}, "principal_values_in_HSE06_MHz": [18.6, 8.4, 8.33], "axis_of_b_in_HSE06": "-0.57 0.82 -0.03"}, {"nucleus": "¹³C", "count": 2, "place_Å": "1.56 1.68 -3.10", "from_the_nearest_atom_with_the_most_spin_Å": 3.04, "neighbours": "4 Si at 1.88 to 1.90 Å", "spin_on_each_atom": {"HSE06": 0.025, "DD-PBE0": 0.025, "r²SCAN": 0.026, "PBEsol": 0.027, "PBEsol on the mesh": 0.027}, "spin_in_its_sphere_in_HSE06": {"s": 0.002, "p": 0.013}, "isotropic_a_MHz": {"HSE06": 10.5, "DD-PBE0": 9.82, "r²SCAN": 12.2, "PBEsol": 8.52, "PBEsol on the mesh": 10.4}, "core's_part_of_a_in_HSE06_MHz": -2.6, "axial_b_MHz": {"HSE06": 2.87, "DD-PBE0": 2.9, "r²SCAN": 3.07, "PBEsol": 2.9, "PBEsol on the mesh": 2.85}, "principal_values_in_HSE06_MHz": [16.2, 7.66, 7.53], "axis_of_b_in_HSE06": "-0.63 -0.27 0.73"}, {"nucleus": "¹³C", "count": 1, "place_Å": "0.00 -2.79 1.99", "from_the_nearest_atom_with_the_most_spin_Å": 4.49, "neighbours": "4 Si at 1.86 to 1.93 Å", "spin_on_each_atom": {"HSE06": 0.013, "DD-PBE0": 0.015, "r²SCAN": 0.015, "PBEsol": 0.019, "PBEsol on the mesh": 0.015}, "spin_in_its_sphere_in_HSE06": {"s": 0.001, "p": 0.008}, "isotropic_a_MHz": {"HSE06": 3.89, "DD-PBE0": 4.05, "r²SCAN": 5.38, "PBEsol": 4.42, "PBEsol on the mesh": 5.18}, "core's_part_of_a_in_HSE06_MHz": -1.61, "axial_b_MHz": {"HSE06": 1.7, "DD-PBE0": 1.86, "r²SCAN": 1.9, "PBEsol": 2.24, "PBEsol on the mesh": 1.77}, "principal_values_in_HSE06_MHz": [7.3, 2.2, 2.19], "axis_of_b_in_HSE06": "0.00 -0.63 0.77"}], "agreement_between_methods": {"about": "Each is against HSE06. The overlap is 1 − Σ|s − s′|/Σ(|s| + |s′|) over all atoms, and is 1 where their spins are the same. The counts and the mean are over the shells above that have a principal value of 5 MHz or more in HSE06, and the mean is of the changes' sizes, in the principal value whose axis lies nearest to that of HSE06's largest.", "DD-PBE0": {"overlap_of_the_atoms'_spins": 0.98, "shells_with_the_same_sign_of_a": "8 of 8", "same_strongest_shell": true, "mean_change_in_the_largest_principal_value_percent": 6}, "r²SCAN": {"overlap_of_the_atoms'_spins": 0.98, "shells_with_the_same_sign_of_a": "8 of 8", "same_strongest_shell": true, "mean_change_in_the_largest_principal_value_percent": 17}, "PBEsol": {"overlap_of_the_atoms'_spins": 0.93, "shells_with_the_same_sign_of_a": "8 of 8", "same_strongest_shell": true, "mean_change_in_the_largest_principal_value_percent": 16}}, "host_crystal": {"space_group": "P6_3mc", "primitive_cell_Å": ["3.0779 0.0000 0.0000", "-1.5390 2.6655 0.0000", "0.0000 0.0000 10.0772"], "supercell_matrix": [[0, 4, 0], [2, -1, -1], [-5, -2, 0]], "nearest_image_Å": 12.3}, "run_times": ["a rough start in PBEsol or PBEsol+U, an HSE06 relaxation, and the couplings in HSE06 and then in the three other methods, and in PBEsol on a mesh, in VASP (161 atoms): 3,578 s on 16 vCPUs (AMD EPYC)."]}